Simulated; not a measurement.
{"formula": "Ca8Ga2Sn", "space_group": "C2/m", "property": "Mössbauer parameters", "of": {"nucleus": "119Sn"}, "method": {"name": "r²SCAN", "program": "dft", "known_error": "These runs use the DFT code's usual PAW data, as the ground state did."}, "notes": ["The parameters are for atoms at rest. Velocities are for the γ ray of 23.87 keV. The splitting has the sign of eQVzz, for the excited level's tabulated quadrupole moment Q of −132 mb (Stone, IAEA, INDC(NDS)-0833, 2021).", "The hyperfine field rests on the calculated magnetic order, leaves out its orbital and dipolar parts, and isn't given as a value. At Sb in Pd₂MnSb it was 15% too large (Phys. Rev. C 13, OSTI 7362589).", "The isomer shift is against CaSnO₃ or SnO₂, from the density at the nucleus by a straight line that is fitted to the measured shifts of 27 sites. How well it ranks similar crystals hasn't been tested.", "Spin–orbit coupling is left out, which can move the gradients at and beside Sn. In our tests it moved some heavy elements' by next to nothing, and Bi's in Bi₂Se₃ by over half.", "The gradients are those of the magnetic state, whose order, uneven filling of the orbitals or slight distortion can give a site a gradient or an asymmetry that the structure's symmetry forbids."], "caution": "The crystal's structure or ground state is in some doubt; see the notes after the results.", "structure": {"cell": {"a": 18.641, "b": 5.278, "c": 7.552, "beta": 111}, "sites": [["Ca", "4i", 0.0983, 0, 0.4562], ["Ca", "4i", 0.1721, 0, 0.9591], ["Ca", "4i", 0.3, 0, 0.6926], ["Ca", "4i", 0.4702, 0, 0.2192], ["Ga", "4i", 0.3204, 0, 0.3091], ["Sn", "2a", 0, 0, 0]], "relaxed_in": "r²SCAN", "starting_structure": "a calculated one from the Alexandria database"}, "values": {"sites": {"Sn": {"isomer_shift_mm_per_s": 1.91, "quadrupole_splitting_mm_per_s": -0.7, "Vzz_1e21_V_per_m2": 8.24, "asymmetry": 0.43, "Vzz_axis": "at 48° to its shortest bond (to Ca)", "contact_hyperfine_field_T": null}}}, "ground_state": {"method": "r²SCAN", "program": "dft", "energy_above_hull_meV_per_atom": 30, "magnetic_order": "ferromagnetic", "kind_of_order_is_decided_in_this_method": false}, "notes_on_the_results": {"notes": ["At Sn the calculation gives a contact hyperfine field of +16.0 T, counted as positive along the crystal's net spin moment.", "The remaining notes are on the crystal's structure and ground state.", "The magnetic order is undecided, since a rougher run with opposed spins, which are slight within the atomic spheres, ended near or below parallel spins and wasn't followed up. DFT often gives a metal weak moments that the real one lacks, so this one's may not be real."]}, "run_times": {"this_property": ["r²SCAN single point with electric field gradients (11 atoms, 576 k-points, spin-polarised): 2.2 min on 16 vCPUs (Intel Xeon).", "r²SCAN single point with electric field gradients on a coarser k-mesh as a check (11 atoms, 315 k-points, spin-polarised): 1.7 min on 16 vCPUs (Intel Xeon).", "Together these used 62 vCPU-minutes."]}}